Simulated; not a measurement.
{"formula": "Ca3Ag2Ge4", "space_group": "C2/m", "property": "Bader charges", "method": {"name": "r²SCAN, with Bader's analysis of the density", "program": "our DFT code", "known_error": "In our tests on over 100 crystals, our DFT code's and VASP's mean charges of an element differed by 0.01 e in the median, and by about 0.3 e at most, in perchlorates, where our DFT code's match a calculation with all the electrons."}, "notes": ["A Bader charge is not an oxidation state: in a salt it's usually smaller, and in an alloy it also counts how the atoms share the space.", "Our own script averages the atoms' charges, and gives any maximum of the density on a bond between two like atoms of a non-metal or metalloid to those atoms.", "Electrons between the atoms, as in an electride, count as an atom's unless the density has a maximum there."], "structure": {"cell": {"a": 11.267, "b": 4.333, "c": 8.633, "beta": 104.02}, "sites": [["Ca", "2a", 0, 0, 0], ["Ca", "4i", 0.3334, 0, 0.3314], ["Ag", "4i", 0.3901, 0, 0.7217], ["Ge", "4i", 0.0633, 0, 0.4063], ["Ge", "4i", 0.2969, 0, 0.9643]], "relaxed_in": "r²SCAN", "starting_structure": "a calculated one from the Alexandria database"}, "values": {"mean_charges_e": {"Ca": 1.42, "Ag": -0.61, "Ge": -0.76}, "mean_basin_volumes_Å3": {"Ca": 14.5, "Ag": 25.5, "Ge": 27.5}}, "ground_state": {"method": "r²SCAN", "program": "our DFT code", "energy_above_hull_meV_per_atom": 39, "magnetic_order": "none"}, "run_times": {"this_property": ["Our DFT code, r²SCAN single point with Bader charges (9 atoms, 480 k-points): 13 s on 16 vCPUs (AMD EPYC)."]}}